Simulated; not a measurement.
{"formula": "TaNb5Ru6", "space_group": "Immm", "property": "electric field gradients and quadrupole couplings", "method": {"name": "r²SCAN", "program": "dft", "known_error": "In our tests on 74 crystals, 83 quadrupole couplings of various elements lay typically 10% from the measured ones, and within 25% four times in five, though small ones can be far off."}, "notes": ["The gradients are for atoms at rest. Vzz is the tensor's principal value of largest size. A coupling is the size of eQVzz/h, for the isotope's tabulated quadrupole moment Q (Stone, IAEA, INDC(NDS)-0833, 2021). A site's number counts its element's sites in the structure's order.", "Spin–orbit coupling is left out, which can move the gradients at and beside Ta. In our tests it moved some heavy elements' by next to nothing, and Bi's in Bi₂Se₃ by over half."], "caution": "Some of these results are doubtful; see the notes after them.", "structure": {"cell": {"a": 4.331, "b": 6.908, "c": 12.653}, "sites": [["Ta", "2a", 0, 0, 0], ["Nb", "2d", 0.5, 0, 0.5], ["Nb", "4i", 0, 0, 0.3585], ["Nb", "4j", 0.5, 0, 0.1835], ["Ru", "4h", 0, 0.2862, 0.5], ["Ru", "8l", 0, 0.2265, 0.1677]], "relaxed_in": "r²SCAN", "starting_structure": "a guess, made by putting other elements into another crystal's structure, and relaxing or resizing it with learned potentials"}, "values": {"sites": {"Ta": {"Vzz_1e21_V_per_m2": 7.87, "asymmetry": 0.73, "isotope": "181Ta", "quadrupole_coupling_size_MHz": 603, "highest_NQR_line_MHz": 122}, "Nb1": {"Vzz_1e21_V_per_m2": 2.46, "asymmetry": 0.38, "Vzz_axis": "along a", "isotope": "93Nb", "quadrupole_coupling_size_MHz": 19.1, "highest_NQR_line_MHz": 3.14}, "Nb2": {"Vzz_1e21_V_per_m2": 2.98, "asymmetry": 0.1, "Vzz_axis": "along a", "isotope": "93Nb", "quadrupole_coupling_size_MHz": 23.1, "highest_NQR_line_MHz": 3.85}, "Nb3": {"Vzz_1e21_V_per_m2": 0.86, "asymmetry": 0.27, "Vzz_axis": "along c", "isotope": "93Nb", "quadrupole_coupling_size_MHz": 6.62, "highest_NQR_line_MHz": 1.1}, "Ru1": {"Vzz_1e21_V_per_m2": -5.72, "asymmetry": 0.04, "isotope": "101Ru", "quadrupole_coupling_size_MHz": 63.7, "highest_NQR_line_MHz": 19.1}, "Ru2": {"Vzz_1e21_V_per_m2": 5.52, "asymmetry": 0.4, "isotope": "101Ru", "quadrupole_coupling_size_MHz": 61.4, "highest_NQR_line_MHz": 17.9}}}, "ground_state": {"method": "r²SCAN", "program": "dft", "energy_above_hull_meV_per_atom": 0, "magnetic_order": "none"}, "notes_on_the_results": {"notes": ["By Löwdin's projections, Nb1's d orbitals hold 4.29 electrons, and dxy + dx²−y² − (dxz + dyz)/2 − dz² is −0.13, with z along the axis of Vzz; Nb2's d orbitals hold 4.16 electrons, and dxy + dx²−y² − (dxz + dyz)/2 − dz² is +0.01, with z along the axis of Vzz; Nb3's d orbitals hold 4.14 electrons, and dxy + dx²−y² − (dxz + dyz)/2 − dz² is −0.04, with z along the axis of Vzz. These counts move charge from anions to cations, so they compare only between sites with like neighbours, and to about 0.03 electron. A positive imbalance makes Vzz more positive, but uneven p orbitals, which aren't counted, often outweigh it.", "At Ta, Ru1 and Ru2, a coarser mesh of k-points may change the gradient by up to a quarter, or by 0.04 × 10²¹ V/m² where it is small."]}, "run_times": {"this_property": ["r²SCAN single point with electric field gradients, 2 runs (12 atoms): 10 s (480 k-points) and 20 s (1,080 k-points) on 16 vCPUs (AMD EPYC).", "r²SCAN single point (12 atoms, 480 k-points): 11 s on 16 vCPUs (AMD EPYC).", "Together these used 11 vCPU-minutes."]}}